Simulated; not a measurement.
{"formula": "Y2NBr3", "space_group": "C2/m", "property": "effective masses", "method": {"name": "r²SCAN+rVV10 without spin–orbit coupling or phonons, as the bare bands' conductivity masses, averaged over each edge's carriers at 300 K", "program": "The DFT code and BoltzTraP2 26.3.1", "known_error": "We have no test on bands as narrow as its holes', whose masses depend strongly on the functional, and whose real carriers often hop as small polarons, while in our tests the electrons' masses of 12 semiconductors were 8% off HSE06's."}, "notes": ["A carrier's mass is the harmonic mean over directions.", "The distance to the next band is the least at one k-point, among the states within 0.1 eV of the edge.", "Values are capped at 50 mₑ. A heavier mass is only rough, and the interpolation's noise can make it far too light.", "Coordinates of k are in the reciprocal axes of the conventional cell.", "The remaining notes are on the crystal's structure and ground state.", "The gap of a halide in r²SCAN+rVV10 is typically 25 to 35% too narrow, by our tests."], "caution": "The crystal's structure or ground state is in some doubt; see the notes after the results.", "values": {"electron_mass_mₑ": 1.4, "electron_masses_by_direction_mₑ": {"along b": 0.8, "at 14° from a": 1.5, "at 14° from the normal to the ab plane": 4.5}, "electron_mass_within_layers_mₑ": 1.4, "electron_density_of_states_mass_mₑ": 1.5, "effective_density_of_conduction_states_at_300_K_per_cm3": 4.7e+19, "conduction_bottom_at": "zone-boundary point k = (1, 0, 0)", "distance_to_the_next_conduction_band_eV": 1.29, "hole_mass_mₑ": 3.1, "hole_masses_by_direction_mₑ": {"along b": 1.0, "at 20° from the normal to the ab plane": "over 50", "at 2° from [10−1]": "over 50"}, "hole_mass_within_layers_mₑ": 2.1, "hole_density_of_states_mass_mₑ": 8.0, "effective_density_of_valence_states_at_300_K_per_cm3": 5.7e+20, "valence_top_at": "zone-boundary point k = (0.5, 0.5, 0)", "distance_to_the_next_valence_band_eV": 0.29}, "structure": {"cell": {"a": 16.875, "b": 3.85, "c": 10.997, "beta": 121.34}, "sites": [["Y", "4i", 0.0806, 0, 0.4554], ["Y", "4i", 0.3661, 0, 0.2137], ["N", "4i", 0.0738, 0, 0.6539], ["Br", "4i", 0.1629, 0, 0.015], ["Br", "4i", 0.2752, 0, 0.3829], ["Br", "4i", 0.4517, 0, 0.761]], "relaxed_in": "r²SCAN+rVV10", "starting_structure": "a calculated one, made by putting other elements into a structure from the Materials Project or the Crystallography Open Database and relaxing it with the learned potential PET-OMat"}, "ground_state": {"method": "r²SCAN+rVV10", "program": "dft", "energy_above_hull_meV_per_atom": 9, "magnetic_order": "none"}, "notes_on_the_results": {"notes": ["Holes, whose edge lies at the zone-boundary point k = (0.5, 0.5, 0): 1.04 mₑ along b, 270 at 20° from the normal to the ab plane and 1600 at 2° from [10−1], with a harmonic mean of 3.12. Within the layers the mass runs from 1.04 mₑ along b to 270 at 16° from the normal to the ab plane, with a harmonic mean of 2.08, or 2.05 with the heavier counted as 50. Their density-of-states mass, with all bands and valleys, is 7.98 mₑ. At the edge's own wavevector, the next band lies 0.53 eV lower. Among the states within 0.1 eV of the edge, that vertical distance falls to about 0.29 eV.", "The remaining notes are on the crystal's structure and ground state.", "The crystal lies 9 meV per atom above another structure of this formula, one built by analogy with a form of Gd₂NBr₃, in space group P-1."]}, "run_times": {"this_property": ["r²SCAN+rVV10 single point with band energies, 5 runs (12 atoms, 36 k-points): from 7 s (bands at 60 k-points) to 17 s (bands at 320 k-points) on 16 vCPUs (AMD EPYC), summing to 56 s.", "r²SCAN+rVV10 single point with band energies (12 atoms, 36 k-points, bands at 1 k-point): 9 s on 4 vCPUs (Intel Xeon).", "BoltzTraP2, band interpolation and Boltzmann transport (12 atoms, 3 bands, 561 irreducible k-points): 4 s on 4 vCPUs (AMD EPYC).", "Together these used 16 vCPU-minutes."]}}